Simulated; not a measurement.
{"formula": "Pb2Cu(BO3)2", "space_group": "P2_1/c", "property": "lattice thermal conductivity", "of": {"temperature_K": 600}, "method": {"name": "the phonons' Boltzmann equation with three-phonon, four-phonon and isotope scattering but none by spins, and wave-like tunnelling between branches, on forces from r²SCAN", "program": "The DFT code, phono3py 4.13 and FourPhonon 1.3, with our own scripts for the force constants", "known_error": "In our tests near 300 K, some in PBEsol, crystals that were too anharmonic for this method or had imaginary modes came out at 0.3 to 4 times the measured value."}, "notes": ["The crystal is taken as perfectly ordered, and any mixing of its elements on one kind of site, as in a solid solution, would usually lower the conductivity, and greatly if their masses differ widely.", "The forces are those of the ferromagnetic state that was calculated, at 0 K. Heat that the spins carry is left out, and so is their scattering of phonons. That scattering would lower the lattice's part, above all where the spins are disordered. In our test at 300 K, MnF₂, MnO and MnTe, and NiO and Fe₂O₃ with a U, came out at 0.7 to 1.4 times their measured conductivities, but Cr₂O₃ at 3.4 times.", "Wavevectors q are in the reciprocal axes of the conventional cell.", "The vibrations are calculated without spin–orbit coupling, which can shift them with such heavy atoms.", "The remaining notes are on the crystal's structure and ground state.", "r²SCAN binds monovalent Cu in oxides too weakly against divalent Cu and the metal, by about 0.1 eV for each Cu atom in our test against measurement. So it makes Cu₂O unstable against CuO and Cu, though the real one is stable.", "r²SCAN can choose the wrong magnetic order, or give one to a crystal that really has none."], "caution": "Some of these results are doubtful; see the notes after them.", "values": {"conductivity_W_per_m_K": null}, "structure": {"cell": {"a": 5.661, "b": 8.793, "c": 6.187, "beta": 115.07}, "sites": [["Pb", "4e", 0.3077, 0.1081, 0.6636], ["Cu", "2a", 0, 0, 0], ["B", "4e", 0.2343, 0.7485, 0.8426], ["O", "4e", 0.0089, 0.6814, 0.3207], ["O", "4e", 0.2359, 0.5944, 0.7919], ["O", "4e", 0.4703, 0.6777, 0.4139]], "relaxed_in": "r²SCAN", "starting_structure": "a calculated one from the Materials Project"}, "ground_state": {"method": "r²SCAN", "program": "dft", "energy_above_hull_meV_per_atom": 5, "magnetic_order": "ferromagnetic", "kind_of_order_is_decided_in_this_method": false}, "notes_on_the_results": {"notes": ["The conductivity isn't settled, since at 600 K the calculated widths of its phonons are on average 9.3% of their frequencies, and we trust this perturbation theory only up to 8%. The fitted force constants give no imaginary phonon.", "The solution itself came to 1.03 W/(m K), as a mean over directions. That and the figures below may be far off, and count as no values. In our tests, crystals that were too anharmonic mostly came out at 0.4 to 0.9 times their measured conductivities, but CuI at 4 times. The force constants were fitted to the forces in 70 randomly displaced supercells, with Born charges found by perturbation theory with PBEsol+U, on the crystal as relaxed in that, with a U of 7 eV on Cu.", "By direction, the solution came to 1.05 W/(m K) along a, 1.11 along b and 0.94 along c.", "The heat capacity is 2.86 MJ/(m³ K). In displacements as large as classical thermal motion's, the cubic forces are 20% of the harmonic ones. The strongest bonds set that figure, which says little of a loosely held atom. Over all the modes, most of which carry little heat, the phonons' widths are on average 9.3% of their frequencies. Four-phonon collisions make 25% of the scattering of those that carry the heat.", "Half of the heat is carried by phonons below 34 cm⁻¹, and nine tenths below 281, in a spectrum that reaches 1333 and whose widest gap runs from 927 to 1178. Half is carried by free paths of over 6.8 nm, in modes that hold 0.63% of the heat capacity. Half is carried by phonons that are faster than 1.7 km/s, and half by those that live longer than 3.5 ps. These medians follow whichever modes still carry the heat, so more scattering can raise them.", "By frequency, in steps of 100 cm⁻¹ from zero, the shares of the heat are 77, 8, 6, 2, 0, 1 and 1%, with 5% above 700. By branch, counted from the lowest at each wavevector, the first 6 carry 23, 25, 16, 3, 2 and 1%, and the other 60 together 30%.", "These are the 8 modes with the largest shares of the heat on this mesh of 315 wavevectors, each with its number of equivalent wavevectors, its frequency, speed and lifetime, and their joint share: branch 1 at q = (0, 0, 1/7), ×2, 15 cm⁻¹, 1.9 km/s, 37 ps, 4.4%; branch 3 at q = (1/9, 0, 0), ×2, 28 cm⁻¹, 3.7 km/s, 10 ps, 4.2%; branch 2 at q = (1/9, 0, 0), ×2, 14 cm⁻¹, 2.0 km/s, 29 ps, 3.3%; branch 2 at q = (0, 1/5, 0), ×2, 17 cm⁻¹, 2.2 km/s, 19 ps, 3.0%; branch 3 at q = (1/9, 0, −1/7), ×2, 30 cm⁻¹, 3.3 km/s, 7.9 ps, 2.9%; branch 2 at q = (0, 0, 1/7), ×2, 20 cm⁻¹, 2.2 km/s, 12 ps, 2.0%; branch 1 at q = (1/9, 1/5, −1/7), ×4, 21 cm⁻¹, 1.7 km/s, 12 ps, 1.9%; branch 1 at q = (1/9, 1/5, 0), ×4, 19 cm⁻¹, 1.8 km/s, 11 ps, 1.8%. The modes nearest Γ also stand for the longer waves that the mesh misses, so their shares, and those of the lowest frequencies, depend on the mesh. The four-phonon rates are sampled at random, so the lifetime and share of a mode that is scattered mostly that way can be far off.", "It would be 20% higher without four-phonon scattering, 3% higher with one isotope of each element, and the same by relaxation times, which treat every collision as resisting the flow. Tunnelling between modes gives 49% of it, or 0.50 W/(m K), which is left out of the shares of the heat above. Our own correction for the longest sound waves, which phono3py's mesh samples poorly, gives 8% of the conductivity. In grains of 100 nm, whose walls scatter every phonon, it is 0.96 W/(m K), or 93% as much. That includes 0.50 W/(m K) of tunnelling, which was calculated again with the walls' scattering added to the modes' widths. Of the heat in those grains, tunnelling aside, half is carried below 38 cm⁻¹ and nine tenths below 302, and the lowest three branches carry 59%. With tunnelling, the conductivity within such a grain is 0.97 W/(m K) along a, 1.06 along b and 0.86 along c. Tunnelling isn't calculated again for the mean values without four-phonon scattering and with one isotope of each element, but is held at 0.50 W/(m K).", "By the fitted force constants, the lowest optical mode at Γ is 55 cm⁻¹, with 96% of its kinetic energy on Pb; and the lowest mode of the waves that double the cell, at q = (0, 1/2, 0), is 33 cm⁻¹, moving the atoms mostly along a, with 75% of its kinetic energy on Pb and 15% on O. Under 40 cm⁻¹ the fit can be off by tens of cm⁻¹, and can hide a weak instability. A mode can be low because its atoms are heavy, so these shares needn't show which atom is held most loosely.", "At 600 K its phonons are strongly damped. Heat then also shifts their frequencies, which is left out, and can change the value by a third or more.", "A separate calculation of its harmonic spectrum, by frozen waves, found no imaginary mode at its own wavevectors.", "The remaining notes are on the crystal's structure and ground state.", "The magnetic order is undecided, since the lowest states are too close to rank with confidence.", "The gap depends on the order: in r²SCAN and on the same k-points, another state, with opposed spins and no net moment, has a gap that is 0.26 eV wider.", "Without a U, the gap in r²SCAN of a compound with moments on an open d shell can be several times too narrow."]}, "run_times": {"this_property": ["Drawing of randomly displaced supercells: 3 s on 4 vCPUs (AMD EPYC).", "r²SCAN single point, 74 runs (spin-polarised): from 15 s (66 atoms, 6 k-points) to 72 s (110 atoms, 12 k-points) on 16 vCPUs, summing to 46 min.", "PBEsol+U single point, 4 runs (22 atoms, spin-polarised): from 8 s (24 k-points, light settings) to 13 s (40 k-points) on 4 vCPUs (AMD EPYC), summing to 44 s.", "PBEsol+U search for the lowest filling of the orbitals, 2 runs (22 atoms, 12 k-points, spin-polarised, light settings): 10 to 27 s each on 4 vCPUs (AMD EPYC).", "PBEsol+U relaxation, 2 runs (22 atoms, spin-polarised): 20 s (40 k-points, 10 steps) and 69 s (144 k-points, 2 steps) on 16 vCPUs.", "PBEsol+U single point with band energies, 3 runs (22 atoms, 144 k-points, spin-polarised): from 22 s (bands at 96 k-points) to 22 s (bands at 44 k-points) on 16 vCPUs (AMD EPYC), summing to 66 s.", "PBEsol+U DFPT permittivity and Born charges with their ground state (22 atoms, 60 k-points, further k-points of its own for the field's response, spin-polarised): 57 s on 16 vCPUs (AMD EPYC).", "phono3py and FourPhonon, phonon Boltzmann transport with three-phonon scattering and randomly sampled four-phonon processes, after a fit of force constants to given forces (22 atoms, 315 three-phonon q-points): 13 min on 16 vCPUs (Intel Xeon).", "Together these used 17 vCPU-hours."]}}